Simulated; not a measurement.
{"formula": "HfNbSi2P2", "space_group": "P4mm", "property": "relaxed structure and formation energy", "method": {"name": "r²SCAN", "program": "dft", "known_error": "On compounds other than oxides and halides in our tests, it missed measured formation enthalpies by 0.06 eV per atom and volumes by 1.6% on average. Its competing phases and elements may have used any of our builds. Put on one zero, their energies agreed within 0.13 meV per atom in nine of ten, but about one magnetic run in fifty ended in another state."}, "notes": ["A learned potential took the relaxation's first steps, and DFT finished it. No distortion of lower symmetry was looked for, except any that an order of spins or orbitals brings, so the crystal may be unstable against one.", "The values with spin–orbit coupling rest on a further run, with no atom moved. All the others leave it out.", "The hull is built from a list of measured and predicted phases of these elements, in the same method. Most of those were relaxed by a learned potential and then loosely by DFT, which in a few left the potential's cell as it was.", "In our tests the cohesive energies of 22 transition metals missed by 0.4 eV per atom on average, and a compound carries its elements' errors in proportion.", "The states at the Fermi level are averaged over about 0.1 eV.", "A label such as P1 counts that element's sites, in the structure's order.", "Our list of phases has no other structure of this formula, so none was compared."], "values": {"formation_energy_eV_per_atom": -0.77, "energy_above_hull_meV_per_atom": 78, "cohesive_energy_eV_per_atom": 5.59, "band_gap_eV": 0.0, "states_at_fermi_level_per_eV_per_atom": 0.23, "unenhanced_sommerfeld_coefficient_mJ_per_K2_per_mol_of_atoms": 0.55, "density_g_per_cm3": 6.78, "volume_Å3_per_atom": 15.91, "magnetic_order": "none", "formation_energy_with_spin_orbit_eV_per_atom": -0.77, "band_gap_with_spin_orbit_eV": 0.0, "states_at_fermi_level_with_spin_orbit_per_eV_per_atom": 0.23, "dimensions_of_bonding": 3, "is_polar": true, "nearest_neighbours_Å": {"Si–Si": 2.45, "Nb–P": 2.63, "Hf–P": 2.64}, "neighbours": {"Hf": "5 P (4 at 2.64 and 1 at 2.71 Å), 4 Si at 2.80 Å and 4 Hf at 3.47 Å", "Nb": "5 P (4 at 2.63 and 1 at 2.68 Å), 4 Si at 2.70 Å and 4 Nb at 3.47 Å", "Si": "4 Si at 2.45 Å, 2 Nb at 2.70 Å and 2 Hf at 2.80 Å", "P1": "4 Nb at 2.63 Å and 1 Hf at 2.71 Å [PNb₄Hf square pyramid]", "P2": "4 Hf at 2.64 Å and 1 Nb at 2.68 Å [PHf₄Nb square pyramid]"}, "lowest_mixture_of_other_formulas": [{"formula": "HfP", "space_group": "P6_3/mmc", "share_of_atoms": 0.333, "formation_energy_eV_per_atom": -1.437, "structure_is_from": "the Materials Project"}, {"formula": "NbP", "space_group": "I4_1md", "share_of_atoms": 0.333, "formation_energy_eV_per_atom": -1.107, "structure_is_from": "the Materials Project"}, {"formula": "Si", "share_of_atoms": 0.333}], "energy_above_that_mixture_meV_per_atom": 78}, "structure": {"cell": {"a": 3.466, "c": 7.946}, "sites": [["Hf", "1a", 0, 0, 0], ["Nb", "1b", 0.5, 0.5, 0.4623], ["Si", "2c", 0.5, 0, 0.7228], ["P", "1a", 0, 0, 0.3408], ["P", "1b", 0.5, 0.5, 0.125]], "relaxed_in": "r²SCAN", "before_relaxation": {"source": "a calculated one from the Open Quantum Materials Database", "space_group": "P4mm", "cell": {"a": 3.469, "c": 7.962}, "sites": [["Hf", "1a", 0, 0, 0], ["Nb", "1b", 0.5, 0.5, 0.4624], ["Si", "2c", 0.5, 0, 0.7232], ["P", "1a", 0, 0, 0.3394], ["P", "1b", 0.5, 0.5, 0.1266]]}}, "notes_on_the_results": {"notes": ["Through its 5 P, Hf shares edges with 4 Hf and 4 Nb, and corners with 4 Hf (Hf–P–Hf 136°). Through its 5 P, Nb shares edges with 4 Hf and 4 Nb, and corners with 4 Nb (Nb–P–Nb 137°). That count leaves out Si.", "The formation energy is relative to hcp Hf, bcc Nb, diamond Si and black P (measured enthalpies usually start from red P or else from white P, which lies higher).", "No lower state came from starting with parallel or opposed spins."]}, "run_times": {"relaxation_and_ground_state": ["The learned potential PET-MAD, first guess at the structure, which DFT may not use (6 atoms): 15 s on 4 vCPUs (AMD EPYC).", "r²SCAN single point, 13 runs: from 7 s (6 atoms, 294 k-points, light settings) to 26 s (12 atoms, 192 k-points, spin-polarised, light settings) on 4 vCPUs (AMD EPYC), summing to 2.8 min.", "r²SCAN relaxation (6 atoms, 384 k-points, 6 steps): 19 s on 4 vCPUs (AMD EPYC).", "r²SCAN relaxation (6 atoms, 968 k-points, 4 steps): 11 s on 16 vCPUs (AMD EPYC).", "r²SCAN single point with band energies (6 atoms, 486 k-points, bands at 234 k-points): 21 s on 4 vCPUs (AMD EPYC).", "r²SCAN single point with density of states (6 atoms, 216 k-points, 1,728-point k-mesh for the density of states): 15 s on 4 vCPUs (AMD EPYC).", "r²SCAN+SOC single point with density of states (6 atoms, 216 k-points, 1,728-point k-mesh for the density of states): 18 s on 16 vCPUs (AMD EPYC).", "Together these used 24 vCPU-minutes."]}}